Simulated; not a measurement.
{"formula": "Ba2Si5N8", "space_group": "Pmn2_1", "property": "Seebeck coefficient against doping and temperature", "of": {"carriers": "holes"}, "method": {"name": "Boltzmann equation at a constant relaxation time, on r²SCAN's bands with spin–orbit coupling", "program": "The DFT code and BoltzTraP2 26.3.1", "known_error": "In our only tests with gaps over 1 eV in r²SCAN, on three oxides and TiCoSb, whose gaps reach 2.2 eV, it fell short of all 14 measured coefficients, typically by a third. Our checks add no k-points between the lines that a note describes, so a value can occasionally be off by several times what they show, above all where many bands cross near an edge, as in a supercell."}, "notes": ["Each mass is that of one parabolic band with as many holes and the same conductivity or Seebeck coefficient.", "While one sign of carrier conducts, the coefficient depends on how the relaxation time changes with energy, and not on its length. The second set of values has scattering in proportion to the density of states, which in doped crystals missed measurements by more, nearly always falling short, and sometimes had the wrong sign.", "The highest power factor is sought among the dopings of 10¹⁷ to 10²¹ per cm³ that give the coefficient the carriers' own sign, and leave the Fermi level within 0.5 eV of the gap.", "Doping only moves the Fermi level in the static crystal's bands, which is crude at 10²¹ per cm³. Phonon drag and polarons are left out, and whether the crystal can be so doped or so heated isn't calculated.", "The remaining notes are on the crystal's structure and ground state.", "The gap in r²SCAN is typically 20 to 30% too narrow, by our tests."], "caution": "Some of these results are doubtful; see the notes after them.", "structure": {"cell": {"a": 5.784, "b": 6.968, "c": 9.387}, "sites": [["Ba", "2a", 0, 0.1201, 0], ["Ba", "2a", 0, 0.1442, 0.3676], ["Si", "2a", 0, 0.5804, 0.9072], ["Si", "2a", 0, 0.6001, 0.4712], ["Si", "2a", 0, 0.9475, 0.6903], ["Si", "4b", 0.2493, 0.6639, 0.1887], ["N", "2a", 0, 0.4235, 0.6031], ["N", "2a", 0, 0.5818, 0.0973], ["N", "2a", 0, 0.8014, 0.8386], ["N", "2a", 0, 0.8242, 0.5327], ["N", "4b", 0.2383, 0.0947, 0.6982], ["N", "4b", 0.2469, 0.554, 0.3611]], "relaxed_in": "r²SCAN", "starting_structure": "a calculated one from the Materials Project"}, "values": {"net_doping_per_cm3": [1e+18, 1e+19, 1e+20, 1e+21], "seebeck_coefficient_microvolt_per_K": {"300 K": [693, 495, 298, 107], "600 K": [744, 545, 347, 145], "900 K": [770, 572, 373, 172]}, "seebeck_coefficient_with_scattering_by_density_of_states_microvolt_per_K": {"300 K": [668, 469, 275, 108], "600 K": [735, 536, 338, 140], "900 K": [758, 560, 361, 158]}, "seebeck_coefficient_by_axis_microvolt_per_K": {"a": {"300 K": [697, 498, 301, 110], "600 K": [744, 546, 347, 143], "900 K": [766, 567, 368, 165]}, "b": {"300 K": [656, 457, 260, 87], "600 K": [752, 554, 357, 183], "900 K": [825, 627, 430, 246]}, "c": {"300 K": [675, 477, 278, 69], "600 K": [726, 528, 329, 135], "900 K": [782, 584, 386, 200]}}, "conductivity_over_relaxation_time_1e18_per_ohm_m_s": {"300 K": [0.014, 0.14, 1.4, 13], "600 K": [0.012, 0.12, 1.2, 11], "900 K": [0.01, 0.1, 0.99, 9.0]}, "conductivity_over_relaxation_time_by_axis_1e18_per_ohm_m_s": {"a": {"300 K": [0.036, 0.36, 3.6, 36], "600 K": [0.033, 0.33, 3.3, 31], "900 K": [0.027, 0.27, 2.7, 24]}, "b": {"300 K": [0.0026, 0.026, 0.25, 1.7], "600 K": [0.0019, 0.019, 0.19, 1.7], "900 K": [0.0019, 0.019, 0.18, 1.8]}, "c": {"300 K": [0.0021, 0.021, 0.21, 1.7], "600 K": [0.0015, 0.015, 0.15, 1.3], "900 K": [0.0013, 0.013, 0.12, 1.1]}}, "fermi_level_below_the_valence_band_top_eV": {"300 K": [-0.15, -0.09, -0.03, 0.06], "600 K": [-0.34, -0.22, -0.1, 0.04], "900 K": [-0.56, -0.38, -0.2, 0.0]}, "conductivity_mass_in_electron_masses": {"300 K": [2.1, 2.1, 2.1, 2.2], "600 K": [2.3, 2.3, 2.3, 2.5], "900 K": [2.8, 2.8, 2.9, 3.1]}, "seebeck_mass_in_electron_masses": {"300 K": [4.7, 4.7, 4.6, 3.9], "600 K": [3.5, 3.5, 3.4, 2.9], "900 K": [2.8, 2.8, 2.8, 2.5]}, "highest_power_factor_over_relaxation_time_1e10_W_per_m_K2_s": {"300 K": 18, "600 K": 25, "900 K": 27}, "doping_at_that_power_factor_per_cm3": {"300 K": 5e+20, "600 K": 6e+20, "900 K": 8e+20}, "seebeck_coefficient_at_that_power_factor_microvolt_per_K": {"300 K": 166, "600 K": 186, "900 K": 192}, "gap_of_these_bands_eV": 3.34}, "ground_state": {"method": "r²SCAN", "program": "dft", "energy_above_hull_meV_per_atom": 0, "magnetic_order": "none"}, "notes_on_the_results": {"notes": ["The bands have a gap of 3.34 eV, against a gap of 3.34 eV without spin–orbit coupling.", "Within 0.3 eV of their top, the valence bands have maxima at Γ (one valley), at the zone-boundary point k = (0, 0, 0.5) (one valley, 0.03 eV lower), at a point near k = (0, 0.35, 0) (2 valleys, 0.26 eV lower) and at the zone-boundary point k = (0.5, 0, 0) (one valley, with one spin, 0.26 eV lower). Here k is in the reciprocal axes of the conventional cell. Valleys with a barrier of under 15 meV between them count as one. Where the coupling parts the spins, a valley that is named for a point may lie beside it. Where two bands cross, the interpolation can make the crossing look like a valley.", "The sums count the calculated bands' states within 1.2 eV of the band edges, with BoltzTraP2's limit on the Fermi function's argument (fd._FD_XMAX) set to 60. For the second set, our script finds the mean squared velocity at each energy in bins of 0.005 meV, on up to eight randomly shifted k-meshes.", "BoltzTraP2 interpolated the bands from 483 k-points that symmetry leaves distinct, and misses further points near the edges by about 1 meV. The crystal's lattice planes lie up to 9.4 Å apart, so each k-point near a band edge was put on a line of 12 across the zone, at right angles to those planes. As a check, the sums were repeated with lines of half as many, and with a Fourier series that is smoother from one line to the next, each time with other random shifts. That changes the given tables of Seebeck coefficients and conductivities by 1% or less, with a coefficient's size taken as at least 86 μV/K and at most 500.", "The values without an axis are for grains of all orientations side by side. It can conduct under 5% as well along b and along c as it does at best, so the coefficient there is of little use."]}, "run_times": {"this_property": ["r²SCAN+SOC single point with band energies, 5 runs (30 atoms, 24 k-points): from 63 s (bands at 26 k-points) to 3.7 min (bands at 126 k-points) on 16 vCPUs, summing to 13 min.", "BoltzTraP2, band interpolation and Boltzmann transport, 3 runs (30 atoms, 30 bands): from 29 s to 44 s (both of those: 483 irreducible k-points) on 4 vCPUs (AMD EPYC), summing to 1.9 min.", "BoltzTraP2, band interpolation and search for valleys (30 atoms, 30 bands, 237 irreducible k-points): 5 s on 4 vCPUs (AMD EPYC).", "Together these used 3.7 vCPU-hours."]}}